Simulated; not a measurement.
{"formula": "YVSbO6", "space_group": "Cc", "property": "orbital make-up of the electronic states", "method": {"name": "r²SCAN+U (U = 1 eV on V), with Löwdin's projections of the states", "program": "our DFT code", "known_error": "In our tests on eleven compounds of Cr to Ni, VASP's U, which acts on other orbitals than our DFT code's, gave the d states 1 to 9 points more of the valence edge, in one made the lowest empty state another band's, and moved the d states' centre up by up to 0.4 eV and the anion's p down by up to 0.6 in the five where those were compared, while another choice of orbitals often changes a share by 10 to 60% of itself."}, "notes": ["Our DFT code projects the states on free atoms' orbitals, made orthogonal by Löwdin's method, and our own script averages over energy, so counts and shares are approximate.", "A shell's centre is the mean energy of the middle 80% of its filled states, over all its element's atoms, and its marks are the means around their 10% and 90% points. Its count includes its share of the bonds, so a formally empty shell has one too.", "What a shell has below the lowest energy that is counted, as in the 2s bands of N, O and F, is left out, so its count can be short.", "Energies are from the valence-band top, and states are counted down to −12 eV, or −17 for Sb 5s. A shell may have gaps between its marks, so its centre is a mean and needn't be a level. Weight in a distant band can pull a mark far out, and the centre too.", "The U lowers the filled states of the shell that it acts on and raises the empty ones, so these figures depend on its size.", "The shares of the highest filled and the lowest empty state are means over any states that are degenerate with them. Those within 0.3 eV can differ, since a flatter band nearby can outweigh that state.", "The rest of the states lies in shells that aren't named, such as most elements' outer s, or in no orbital, as between the atoms. Most metals' empty p shells aren't projected on, so their neighbours' counts and shares take in part of that weight.", "The d shell of Y is wide enough to take in part of the neighbours' states, so its weight in the filled states can be too high.", "These states are calculated without spin–orbit coupling, which would split Sb 5p.", "The remaining notes are on the crystal's structure and ground state.", "r²SCAN+U can choose the wrong magnetic order, or give one to a crystal that really has none.", "A U can give moments to a compound with one d electron that really has none, as it does the metal SrVO₃, and VO₂, whose ions really pair.", "With a U, an order of the d orbitals can distort a crystal far more than it really does."], "caution": "The crystal's structure or ground state is in some doubt; see the notes after the results.", "structure": {"cell": {"a": 5.175, "b": 8.843, "c": 9.722, "beta": 90.5}, "sites": [["Y", "4a", 0, 0.0026, 0], ["V", "4a", 0.0013, 0.3305, 0.2498], ["Sb", "4a", 0.4924, 0.1678, 0.2502], ["O", "4a", 0.1281, 0.4928, 0.3582], ["O", "4a", 0.1721, 0.1825, 0.3616], ["O", "4a", 0.1729, 0.1799, 0.8613], ["O", "4a", 0.3052, 0.322, 0.1392], ["O", "4a", 0.3187, 0.3134, 0.6423], ["O", "4a", 0.3525, 0.0019, 0.1381]], "relaxed_in": "r²SCAN+U (U = 1 eV on V)", "starting_structure": "a calculated one from the Alexandria database"}, "values": {"filled_shells": {"Y 4d": {"electrons_per_atom": 1.0, "centre_eV": -3.98, "lower_mark_eV": -6.1, "upper_mark_eV": -2.1}, "V 3d": {"electrons_per_atom": 2.9, "centre_eV": -3.39, "lower_mark_eV": -6.0, "upper_mark_eV": -0.1}, "Sb 5s": {"electrons_per_atom": 0.7, "centre_eV": -8.73, "lower_mark_eV": -8.8, "upper_mark_eV": -6.8}, "Sb 5p": {"electrons_per_atom": 1.0, "centre_eV": -5.69, "lower_mark_eV": -6.2, "upper_mark_eV": -3.7}, "O 2p": {"electrons_per_atom": 5.0, "centre_eV": -3.45, "lower_mark_eV": -6.0, "upper_mark_eV": -1.8}}, "shares_within_0.3_eV_of_the_valence_band_top_percent": {"V 3d": 66, "O 2p": 29, "Y 4d": 2, "Sb 5s": 1, "Sb 5p": 1, "the rest": 2}, "shares_within_0.3_eV_of_the_conduction_band_bottom_percent": {"V 3d": 77, "O 2p": 17, "Sb 5s": 2, "Y 4d": 2, "Sb 5p": 1, "the rest": 2}, "shares_of_the_highest_filled_state_percent": {"V 3d": 62, "O 2p": 34, "Y 4d": 1, "Sb 5s": 1, "the rest": 2}, "shares_of_the_lowest_empty_state_percent": {"V 3d": 78, "O 2p": 12, "Sb 5s": 4, "Y 4d": 1, "Sb 5p": 1, "the rest": 3}, "other_spins_edge_below_the_valence_band_top_eV": 1.41, "other_spins_edge_above_the_conduction_band_bottom_eV": 0.66, "top_and_bottom_have_opposite_spins": false}, "ground_state": {"method": "r²SCAN+U", "program": "our DFT code", "energy_above_hull_meV_per_atom": 66, "magnetic_order": "ferromagnetic", "kind_of_order_is_decided_in_this_method": false}, "notes_on_the_results": {"notes": ["The remaining notes are on the crystal's structure and ground state.", "The crystal's relaxation began in space group P-31c with 18 atoms in the primitive cell, and didn't keep that symmetry.", "The magnetic order is undecided, since the lowest states are too close to rank with confidence.", "The electrons with a U may settle in several states, and this is the lowest that a search found in this cell."]}, "run_times": {"this_property": ["Our DFT code, r²SCAN+U single point with density of states (18 atoms, 108 k-points, 1,014-point k-mesh for the density of states, spin-polarised): 2.8 min on 16 vCPUs (AMD EPYC)."]}}